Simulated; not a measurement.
{"formula": "Li2CdSiO4", "space_group": "Pnma", "property": "lattice thermal conductivity", "of": {"temperature_K": 600}, "method": {"name": "the phonons' Boltzmann equation with three-phonon, four-phonon and isotope scattering, and wave-like tunnelling between branches, on forces from r²SCAN", "program": "The DFT code, phono3py 4.13 and FourPhonon 1.3, with our own scripts for the force constants", "known_error": "In our test of r²SCAN near 300 K on 7 crystals with such strongly damped phonons, it was typically a factor of 1.4 from the measured value, and mostly too low."}, "notes": ["The crystal is taken as perfectly ordered, and any mixing of its elements on one kind of site, as in a solid solution, would usually lower the conductivity, and greatly if their masses differ widely.", "The conductivity is a mean over directions, for the perfect lattice as it is at 0 K, whether or not that survives to this temperature.", "The force constants were fitted to the forces in 46 randomly displaced supercells, with Born charges found by perturbation theory with r²SCAN.", "The strongest bonds set the cubic forces' share, which says little of a loosely held atom.", "The carriers' medians are weighted by the heat that each mode carries, and that of the free path needn't be the product of the other two. These medians follow whichever modes still carry the heat, so more scattering can raise them.", "Branches are counted from the lowest at each wavevector.", "The phonons' mesh has 147 wavevectors, and a listed mode's share of the heat is that of all its equivalent wavevectors together. The modes nearest Γ also stand for the longer waves that the mesh misses, so their shares, and those of the lowest frequencies, depend on the mesh.", "Tunnelling between branches is in the conductivity, and is left out of the shares of the heat and of the medians.", "An element's sites are numbered in the order in which the structure lists them.", "Wavevectors q are in the reciprocal axes of the conventional cell.", "The remaining notes are on the crystal's structure and ground state.", "The gap in r²SCAN is typically 20 to 30% too narrow, by our tests."], "caution": "Some of these results are doubtful; see the notes after them.", "structure": {"cell": {"a": 10.64, "b": 6.498, "c": 5.102}, "sites": [["Li", "8d", 0.0881, 0.0001, 0.1718], ["Cd", "4c", 0.1607, 0.25, 0.6719], ["Si", "4c", 0.3423, 0.25, 0.1659], ["O", "4c", 0.1913, 0.25, 0.2403], ["O", "4c", 0.3553, 0.25, 0.8462], ["O", "8d", 0.0895, 0.5472, 0.7909]], "relaxed_in": "r²SCAN", "starting_structure": "a calculated one from the Materials Project"}, "values": {"conductivity_W_per_m_K": 3.0, "conductivity_by_axis_W_per_m_K": {"a": 2.2, "b": 4.0, "c": 2.9}, "isotopically_pure_conductivity_W_per_m_K": 3.1, "conductivity_in_100_nm_grains_W_per_m_K": 2.4, "conductivity_by_axis_within_one_100_nm_grain_W_per_m_K": {"a": 1.7, "b": 3.2, "c": 2.2}, "frequency_below_which_heat_is_carried_in_100_nm_grains_cm-1": {"50%": 67, "90%": 225}, "percent_of_heat_by_the_lowest_three_branches_in_100_nm_grains": 50, "lattice_thermal_diffusivity_mm2_per_s": 0.91, "isochoric_heat_capacity_MJ_per_m3_K": 3.36, "heat_carriers": {"median_free_path_nm": 23, "median_speed_km_per_s": 2.5, "median_lifetime_ps": 9.6, "percent_of_heat_capacity_that_carries_half_the_heat": 0.46}, "frequency_below_which_heat_is_carried_cm-1": {"50%": 52, "90%": 193}, "percent_of_heat_by_frequency_cm-1": {"0 to 50": 48, "50 to 100": 28, "100 to 150": 11, "150 to 200": 4, "200 to 250": 4, "250 to 300": 1, "over 300": 5}, "percent_of_heat_by_branch": {"1": 24, "2": 26, "3": 12, "4": 3, "5": 4, "6": 1, "7 to 96": 30}, "modes_that_carry_the_most_heat": [{"branch": 3, "at": "q = (0, 1/7, 0)", "equivalent_wavevectors": 2, "frequency_cm-1": 50, "speed_km_per_s": 6.1, "lifetime_ps": 16, "percent_of_heat": 5.1}, {"branch": 2, "at": "q = (1/3, 0, 0)", "equivalent_wavevectors": 2, "frequency_cm-1": 33, "speed_km_per_s": 2.9, "lifetime_ps": 32, "percent_of_heat": 4.0}, {"branch": 2, "at": "q = (0, 1/7, 1/7)", "equivalent_wavevectors": 4, "frequency_cm-1": 39, "speed_km_per_s": 3.1, "lifetime_ps": 21, "percent_of_heat": 4.0}, {"branch": 1, "at": "q = (0, 1/7, 0)", "equivalent_wavevectors": 2, "frequency_cm-1": 24, "speed_km_per_s": 3.3, "lifetime_ps": 43, "percent_of_heat": 4.0}, {"branch": 1, "at": "q = (1/3, 0, 0)", "equivalent_wavevectors": 2, "frequency_cm-1": 31, "speed_km_per_s": 2.7, "lifetime_ps": 36, "percent_of_heat": 4.0}, {"branch": 1, "at": "q = (0, 0, 1/7)", "equivalent_wavevectors": 2, "frequency_cm-1": 27, "speed_km_per_s": 2.8, "lifetime_ps": 41, "percent_of_heat": 3.9}, {"branch": 3, "at": "q = (0, 0, 1/7)", "equivalent_wavevectors": 2, "frequency_cm-1": 55, "speed_km_per_s": 5.1, "lifetime_ps": 11, "percent_of_heat": 3.7}, {"branch": 1, "at": "q = (0, 1/7, 1/7)", "equivalent_wavevectors": 4, "frequency_cm-1": 36, "speed_km_per_s": 2.8, "lifetime_ps": 22, "percent_of_heat": 3.5}], "heat_capacity_weighted_anharmonic_linewidth_percent_of_frequency": 4.4, "cubic_forces_at_classical_thermal_displacements_percent_of_harmonic": 25, "four_phonon_percent_of_heat_carrying_phonons_scattering": 13, "tunnelling_percent_of_conductivity": 19}, "ground_state": {"method": "r²SCAN", "program": "dft", "energy_above_hull_meV_per_atom": 0, "magnetic_order": "none"}, "notes_on_the_results": {"notes": ["The conductivity would be 13% higher without four-phonon scattering, and unchanged in the relaxation-time approximation.", "Our own correction for the longest sound waves, which phono3py's mesh samples poorly, gives 15% of the conductivity.", "The grains' walls are taken to scatter every phonon. The conductivity in grains includes 0.57 W/(m K) of tunnelling, which was calculated again with the walls' scattering added to the modes' widths. The values by axis within one grain include tunnelling.", "Tunnelling isn't calculated again for the mean values without four-phonon scattering and with one isotope of each element, but is held at 0.57 W/(m K).", "By the fitted force constants, the lowest optical mode at Γ is 68 cm⁻¹, moving the atoms mostly along b, with 71% of its kinetic energy on Cd and 19% on O (14% on O3); and the lowest mode of the waves that double the cell, at q = (1/2, 0, 0), is 43 cm⁻¹, moving the atoms mostly along c, with 62% of its kinetic energy on Cd, 23% on O (11% on O3) and 10% on Si. A mode can be low because its atoms are heavy, so these shares needn't show which atom is held most loosely.", "At 600 K its phonons are strongly damped. Heat then also shifts their frequencies, which is left out, and can change the value by a third or more.", "A separate calculation of its harmonic spectrum, by frozen waves, found no imaginary mode at its own wavevectors."]}, "run_times": {"this_property": ["Drawing of randomly displaced supercells: 3 s on 4 vCPUs (AMD EPYC).", "r²SCAN single point, 44 runs: from 5 s (96 atoms, 3 k-points) to 46 s (160 atoms, 4 k-points) on 16 vCPUs, summing to 11 min.", "r²SCAN single point, 6 runs: from 26 s to 28 s (both of those: 96 atoms, 2 k-points) on 4 vCPUs (Intel Xeon), summing to 2.7 min.", "r²SCAN DFPT permittivity and Born charges with their ground state (32 atoms, 36 k-points, further k-points of its own for the field's response): 17 s on 16 vCPUs (AMD EPYC).", "phono3py and FourPhonon, phonon Boltzmann transport with three-phonon scattering and randomly sampled four-phonon processes, after a fit of force constants to given forces (32 atoms, 147 three-phonon q-points): 5.4 min on 16 vCPUs (AMD EPYC).", "Together these used 4.5 vCPU-hours."]}}